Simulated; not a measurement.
{"formula": "Zr2Rh4Ir2B", "space_group": "I4/mmm", "property": "electric field gradients and quadrupole couplings", "method": {"name": "r²SCAN", "program": "dft", "known_error": "These runs use's own PAW data, which differ from the ground state's."}, "notes": ["The gradients are for atoms at rest. Vzz is the tensor's principal value of largest size. A coupling is the size of eQVzz/h, for the isotope's tabulated quadrupole moment Q (Stone, IAEA, INDC(NDS)-0833, 2021).", "Spin–orbit coupling is left out, which can move the gradients at and beside Ir. In our tests it moved some heavy elements' by next to nothing, and Bi's in Bi₂Se₃ by over half."], "caution": "Some of these results are doubtful; see the notes after them.", "structure": {"cell": {"a": 5.682, "c": 8.032}, "sites": [["Zr", "4d", 0, 0.5, 0.25], ["Rh", "8h", 0.2578, 0.2578, 0], ["Ir", "4e", 0, 0, 0.2568], ["B", "2a", 0, 0, 0]], "relaxed_in": "r²SCAN", "starting_structure": "a calculated one from the Alexandria database"}, "values": {"sites": {"Zr": {"Vzz_1e21_V_per_m2": 1.74, "asymmetry": 0.0, "isotope": "91Zr", "quadrupole_coupling_size_MHz": 7.4, "highest_NQR_line_MHz": 2.22}, "Rh": {"Vzz_1e21_V_per_m2": -1.99, "asymmetry": 0.59}, "Ir": {"Vzz_1e21_V_per_m2": -11.7, "asymmetry": 0.0, "Vzz_axis": "along c (towards a neighbouring B)", "isotope": "191Ir", "quadrupole_coupling_size_MHz": 231, "highest_NQR_line_MHz": 116}, "B": {"Vzz_1e21_V_per_m2": -0.38, "asymmetry": 0.0, "isotope": "11B", "quadrupole_coupling_size_MHz": 0.374, "highest_NQR_line_MHz": 0.187}}}, "ground_state": {"method": "r²SCAN", "program": "dft", "energy_above_hull_meV_per_atom": 0, "magnetic_order": "none"}, "notes_on_the_results": {"notes": ["By Löwdin's projections in the DFT code, Ir's d orbitals hold 7.95 electrons, and dxy + dx²−y² − (dxz + dyz)/2 − dz² is +0.21, with z along the axis of Vzz. These counts move charge from anions to cations, so they compare only between sites with like neighbours, and to about 0.03 electron. A positive imbalance makes Vzz more positive, but uneven p orbitals, which aren't counted, often outweigh it.", "The gradient at Ir is less sure than the known error says.", "At Zr, Rh and B, a coarser mesh of k-points may change the gradient by up to a quarter, or by 0.04 × 10²¹ V/m² where it is small."]}, "run_times": {"this_property": ["r²SCAN single point with electric field gradients (9 atoms, 15×15×15 k-mesh): 1.8 min on 4 vCPUs (Intel Xeon).", "r²SCAN single point with electric field gradients on a coarser k-mesh as a check (9 atoms, 11×11×11 k-mesh): 32 s on 4 vCPUs (Intel Xeon).", "r²SCAN single point (9 atoms, 9×9×9 k-mesh): 16 s on 4 vCPUs (AMD EPYC).", "Together these used 10 vCPU-minutes."]}}